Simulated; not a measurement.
{"formula": "Li2HPO3·H2O", "space_group": "P2_1/c", "property": "point defect", "of": {"defect": "interstitial H"}, "method": {"name": "DD-RSH-CAM supercell at one k-point, with the atoms held where r²SCAN+rVV10 left them after a search in PBEsol, and corrected for its size", "program": "VASP 6.6.1, with our DFT code for the band gap and the permittivities, and pydefect 0.10.1 for the correction", "known_error": "Hydrogen's levels were 0.13 eV from measured ones on average in eight semiconductors, though in wide gaps it came out deep where a shallow state is also seen."}, "notes": ["Charges from +1 to −1 were calculated, in a supercell of 160 atoms whose images lie 10.0 Å apart. There, at one mean-value k-point, away from Γ, VASP relaxed eleven defect structures with PBEsol, and then, with r²SCAN+rVV10, the best at each charge that the defect held. A relaxation stops, often at its first step in the second functional, once it is predicted to gain under 4 meV more in the first or 8 meV in the second, and that gain is counted. One that runs out of steps may have up to 50 meV left. The size correction (after Kumagai and Oba) uses a static permittivity of 4.0 to 5.9 by axis.", "VASP then ran DD-RSH-CAM on four of the defect's structures and on the perfect cell, with the atoms held. Those are the states that were stable in r²SCAN or might become so, and the hybrid hasn't tested any other charge. The valence-band top is the perfect cell's highest level, moved by r²SCAN's step from its k-point to the true top, and the gap of 10.9 eV is DD-RSH-CAM's by our DFT code. DD-RSH-CAM's share of exact exchange falls from 100% at short range to 43% at long range, which is the inverse of the crystal's electronic permittivity, and is half way between at 0.4 Å.", "Only its likeliest places were calculated, so a lower one may have been missed. Only the nearest neighbours are listed, so longer bonds may be left out.", "In our tests on nine oxides of Zn, Cd or main-group metals, DD-RSH-CAM's gap was always wider than the measured one, by 0.7 eV on average. So this gap may be too wide, and levels may lie nearer one edge or both than is given.", "The remaining notes are on the crystal's structure and ground state.", "The gap in r²SCAN+rVV10 is typically 20 to 30% too narrow, by our tests."], "caution": "Some of these results are doubtful; see the notes after them.", "values": {"host_band_gap_eV": 10.85, "stable_charges": [1, -1], "transition_levels": [{"charges": "+1/-1", "above_valence_band_eV": 6.52, "below_conduction_band_eV": 4.34}]}, "structure": {"cell": {"a": 4.985, "b": 8.975, "c": 16.646, "beta": 93.41}, "sites": [["Li", "4e", 0.1771, 0.1478, 0.0468], ["Li", "4e", 0.1887, 0.6796, 0.6114], ["Li", "4e", 0.3047, 0.6686, 0.9461], ["Li", "4e", 0.3069, 0.1569, 0.4399], ["H", "4e", 0.0755, 0.7358, 0.2511], ["H", "4e", 0.2271, 0.0111, 0.8078], ["H", "4e", 0.2271, 0.0632, 0.288], ["H", "4e", 0.3062, 0.0225, 0.6818], ["H", "4e", 0.2884, 0.0802, 0.1984], ["H", "4e", 0.3886, 0.7341, 0.2426], ["P", "4e", 0.2002, 0.0113, 0.602], ["P", "4e", 0.3023, 0.0019, 0.8905], ["O", "4e", 0.1054, 0.5066, 0.8952], ["O", "4e", 0.18, 0.6394, 0.4222], ["O", "4e", 0.185, 0.1425, 0.9276], ["O", "4e", 0.2238, 0.7112, 0.7281], ["O", "4e", 0.2623, 0.1378, 0.2473], ["O", "4e", 0.3021, 0.1481, 0.5581], ["O", "4e", 0.3106, 0.6331, 0.0671], ["O", "4e", 0.3907, 0.0002, 0.1028]], "relaxed_in": "r²SCAN+rVV10", "starting_structure": "a calculated one from the Materials Project"}, "ground_state": {"method": "r²SCAN+rVV10", "program": "our DFT code", "energy_above_hull_meV_per_atom": 18, "magnetic_order": "none"}, "notes_on_the_results": {"notes": ["As the Fermi level rises through the gap, the defect's charge goes from +1 to −1. (+1/−1) lies 6.52 eV above the valence-band top and 4.34 eV below the conduction-band bottom. It takes more than one electron at once (negative U), and there the charge 0 lies 0.92 eV higher.", "Counting from the valence-band top, the study from r²SCAN+rVV10's energies, in HSE06's gap of 7.9 eV, has (+1/−1) at 4.38 eV. That puts (+1/−1) 3.53 eV below HSE06's conduction-band bottom.", "At a charge of +1, it has 1 O at 0.99 Å, and one Li atom has moved 0.8 Å away from it. At a charge of −1, it has 1 H at 0.76 Å, and 2 H atoms have moved 0.9 to 1.1 Å off their sites.", "At a charge of −1, DD-RSH-CAM leaves a force of 2.2 eV/Å, net of any in the perfect cell, on an atom, so that state might gain up to some tenths of an eV by relaxing.", "In r²SCAN+rVV10 the lowest state at a charge of −1 came from the proton's own structure, and lies 0.86 eV below the best from the other starting structures."]}, "run_times": {"this_property": ["Our DFT code, r²SCAN DFPT permittivity and Born charges with their ground state (80 atoms, 16 k-points, further k-points of its own for the field's response): 35 s on 16 vCPUs (AMD EPYC).", "Our DFT code, RPA@r²SCAN dielectric matrix at one q-point with its ground state (80 atoms, 2 k-points, 3,101 empty bands, 100 eV screening cutoff): 5.7 min on 16 vCPUs (AMD EPYC).", "Our DFT code, DD-RSH-CAM single point (80 atoms, 8 k-points): 2.9 min on 32 vCPUs (AMD EPYC).", "Our DFT code, DD-RSH-CAM's screened stand-in single point with band energies (80 atoms, 8 k-points, bands at 2 k-points): 3.1 min on 32 vCPUs (AMD EPYC).", "Our DFT code, r²SCAN single point, 2 runs (80 atoms): 9 s (16 k-points) and 26 s (60 k-points) on 16 vCPUs (AMD EPYC).", "Our DFT code, r²SCAN single point with band energies, 3 runs (80 atoms): from 11 s (16 k-points, bands at 5 k-points) to 33 s (16 k-points, bands at 44 k-points) on 16 vCPUs (AMD EPYC), summing to 57 s.", "Our DFT code, HSE06 single point with band energies (80 atoms, 8 k-points, bands at 2 k-points): 3.5 min on 32 vCPUs (AMD EPYC).", "Our DFT code, r²SCAN DFPT Γ-point phonons, permittivity and Born charges with their ground state (80 atoms, 16 k-points, further k-points of its own for the field's response): 4.7 min on 16 vCPUs (AMD EPYC).", "pydefect, finite-size charge corrections, 17 runs: 2 to 4 s each on 4 vCPUs, summing to 47 s.", "Its runs, timed or not, include those on the perfect crystal, and the semilocal search for the defect's structures."]}}